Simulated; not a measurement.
{"formula": "Cs11Tl6Cl29", "space_group": "C2/m", "property": "orbital make-up of the electronic states", "method": {"name": "r²SCAN+rVV10, with Löwdin's projections of the states", "program": "our DFT code", "known_error": "In our tests on 61 crystals, our DFT code and VASP agreed within 0.05 eV on a centre and 1 point on a share nine times in ten, but another choice of orbitals often changes a share by 10 to 60% of itself, and typically moves a centre by 0.1 eV, or by 0.3 for an early metal's d and 0.7 for a metal's p."}, "notes": ["Our DFT code projects the states on free atoms' orbitals, made orthogonal by Löwdin's method, and our own script averages over energy, so counts and shares are approximate.", "A shell's centre is the mean energy of the middle 80% of its filled states, over all its element's atoms, and its marks are the means around their 10% and 90% points. Its count includes its share of the bonds, so a formally empty shell has one too.", "Energies are from the valence-band top, and states are counted down to −17 eV. A shell may have gaps between its marks, so its centre is a mean and needn't be a level. Weight in a distant band can pull a mark far out, and the centre too.", "The shares of the highest filled and the lowest empty state are means over any states that are degenerate with them. Those within 0.3 eV can differ, since a flatter band nearby can outweigh that state.", "The rest of the states lies in shells that aren't named, such as most elements' outer s, or in no orbital, as between the atoms. Most metals' empty p shells aren't projected on, so their neighbours' counts and shares take in part of that weight.", "The empty d shell of Cs isn't projected on, so the other atoms' shares take in part of that weight.", "These states are calculated without spin–orbit coupling, which would split Cs 5p and Tl 6p.", "The remaining notes are on the crystal's structure and ground state.", "The gap of a halide in r²SCAN+rVV10 is typically 25 to 35% too narrow, by our tests."], "structure": {"cell": {"a": 42.363, "b": 7.409, "c": 9.186, "beta": 90.72}, "sites": [["Cs", "2a", 0, 0, 0], ["Cs", "4i", 0.0971, 0, 0.3453], ["Cs", "4i", 0.2146, 0, 0.8006], ["Cs", "4i", 0.3193, 0, 0.5559], ["Cs", "4i", 0.3532, 0, 0.0062], ["Cs", "4i", 0.45, 0, 0.3371], ["Tl", "4i", 0.1039, 0, 0.8178], ["Tl", "4i", 0.2288, 0, 0.2953], ["Tl", "4i", 0.4496, 0, 0.8147], ["Cl", "2b", 0, 0.5, 0], ["Cl", "4f", 0.25, 0.25, 0.5], ["Cl", "4i", 0.0525, 0, 0.6852], ["Cl", "4i", 0.144, 0, 0.0168], ["Cl", "4i", 0.1783, 0, 0.4384], ["Cl", "4i", 0.2861, 0, 0.2157], ["Cl", "4i", 0.3969, 0, 0.6727], ["Cl", "8j", 0.0253, 0.2516, 0.3311], ["Cl", "8j", 0.073, 0.2566, 0.0036], ["Cl", "8j", 0.1268, 0.261, 0.6748], ["Cl", "8j", 0.2131, 0.2629, 0.1339]], "relaxed_in": "r²SCAN+rVV10", "starting_structure": "a measured one from the Crystallography Open Database"}, "values": {"filled_shells": {"Cs 5p": {"electrons_per_atom": 6.0, "centre_eV": -5.86, "lower_mark_eV": -6.0, "upper_mark_eV": -5.5}, "Tl 6s": {"electrons_per_atom": 1.0, "centre_eV": -5.69, "lower_mark_eV": -12.7, "upper_mark_eV": -4.5}, "Tl 6p": {"electrons_per_atom": 1.4, "centre_eV": null, "lower_mark_eV": null, "upper_mark_eV": -1.5}, "Cl 3p": {"electrons_per_atom": 5.5, "centre_eV": -1.05, "lower_mark_eV": -3.0, "upper_mark_eV": -0.3}}, "shares_within_0.3_eV_of_the_valence_band_top_percent": {"Cl 3p": 97, "the rest": 2}, "shares_within_0.3_eV_of_the_conduction_band_bottom_percent": {"Cl 3p": 47, "Tl 6s": 40, "Tl 6p": 3, "the rest": 10}, "shares_of_the_highest_filled_state_percent": {"Cl 3p": 97, "the rest": 2}, "shares_of_the_lowest_empty_state_percent": {"Cl 3p": 46, "Tl 6s": 40, "Tl 6p": 3, "the rest": 12}}, "ground_state": {"method": "r²SCAN+rVV10", "program": "our DFT code", "energy_above_hull_meV_per_atom": 0, "magnetic_order": "none"}, "notes_on_the_results": {"notes": ["Part of Tl 6p lies far down, among the s bands, which pull its lower mark down to −13.7 eV, and can pull its centre too, which comes out at −6.58 eV, so neither is given as a value.", "The highest energy at which Cs 5p holds most of the states is −5.65 eV, with no empty range between that and the next filled states."]}, "run_times": {"this_property": ["Our DFT code, r²SCAN+rVV10 single point with density of states (46 atoms, 48 k-points, 384-point k-mesh for the density of states): 12 min on 16 vCPUs (Intel Xeon)."]}}